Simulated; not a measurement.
{"step": "CH3CH2CH2* → CH3CHCH2* + H*", "face": "Ni₂Al₃(10-11)", "about": "Part of a network of reactions for the thermal atomic layer deposition of Ni2Al3 on itself. The slab was cut from the crystal at rev-vdW-DF2's lattice (a = 4.023, c = 4.895 Å), and is 8.5 Å thick, with its lowest 56% of atoms held and Al outermost. In rev-vdW-DF2 it had the lowest surface energy of 27 endings of 9 low-index faces that aren't polar, each in its smallest cell, at chemical potentials midway between those of the film's equilibria with its two neighbouring solids. In rev-vdW-DF2's tests of this slab with Cl, CO and an adatom, a finer k-mesh than the energies' moved an energy of adsorption by up to 0.01 eV (0.9%), a wider cell (where the site was the same) by 0.01 eV (0.9%), and more held layers by 0.04 eV (2.9%), where the percentages are of those energies' mean size.", "method": "Plane-wave PAW DFT in our DFT code. rev-vdW-DF2 made the structures and vibrations, from starts that learned potentials proposed, and r²SCAN+rVV10, optB88-vdW and RPBE are single points on those structures. optB88-vdW is close kin to rev-vdW-DF2, so their agreement shows little, and RPBE has no dispersion, so it binds large fragments too weakly. A star marks what is adsorbed. Each fragment is alone in its cell on a clean face, where a film that grows is crowded and rough. Energies are electronic, with no zero-point energy unless they say so. The slab is Al60Ni30, with its lowest 50 atoms held, in a cell of 1.21 nm² by 27.5 Å, with a dipole correction. Its k-mesh is 2×2 shifted for structures and 3×3 for energies, which are extrapolated from a Gaussian smearing of 0.2 eV. Each energy had a search for lower electronic states. rev-vdW-DF2's also tested for a magnet, and the other methods have spin only where it found one. Wavenumbers are with the slab held still, so by the reduced mass the stretch of a bond to one of its atoms is too low, by up to about half where that atom is much the lighter. Reactants and products are each at their lowest found, and apart, from runs that aren't among those timed here. Atoms count as bonded within 1.22 times the sum of their covalent radii plus 0.1 Å, and hollows of different stacking aren't told apart.", "search": "The learned potential PET-MAD began 18 scans and 40 guesses with the bonds half made, and refined the lowest, which it also tried at 24 other places. Another learned potential climbed from 32 copies of the lowest tops. DFT tried 3 of the lowest paths, and a lower one may exist. Moves between sites and conformers are taken to be faster than the step. One calculator jumped between all these structures, which is the likely cause of any warning on its trajectory's energy.", "known_errors": ["Against 15 barriers of small molecules on Ru, Rh, Ir and NiAl, derived from measurements (three are those of functionals that match molecular beams, one of them RPBE), the mean absolute error was 0.41 eV (46% of the mean size) in rev-vdW-DF2, 0.50 (55%) in r²SCAN+rVV10, 0.35 (39%) in optB88-vdW and 0.16 (18%) in RPBE. On average rev-vdW-DF2 put the 7 from the gas 0.56 eV (77%) too low, the 5 splittings on the surface 0.29 eV (31%) too low and the 3 recombinations 0.28 eV (22%) too high. In rev-vdW-DF2, 29 differences between them of over 0.2 eV (0.87 on average) were 58% off, and 86% had the right sign. So rev-vdW-DF2 missed our pass mark (0.2 eV and 25%, with differences under 50% off and 85% right in sign). RPBE met it. Trends between faces are barely tested. No measured case had a halogen, a precursor or a large ligand, or was on Mo or a silicide.", "A random 162 steps were searched again on PET-MAD alone, about three times as hard and from another seed. In rev-vdW-DF2 its top was over 0.1 eV lower (about 14% of a typical barrier) in 24, and that much higher in 11. Only 10 of the lower ones were converged saddles that lead to the products, and those were at most 0.5 eV lower.", "As a test of the program alone, VASP made r²SCAN+rVV10 single points on the same structures for 1099 steps of smaller fragments without spin. Its barriers differed from our DFT code's by a mean 0.004 eV (0.6% of their mean size), and by at most 0.03."], "outcome": "The top is a saddle that was converged on DFT's forces, with a negative curvature along its mode. DFT relaxations from its two sides gave the structures before and after it. Those could stop at 0.05 eV/Å, so either may be a shelf and no true minimum.", "top_above_the_reactants_eV": {"rev-vdW-DF2": 1.05, "r²SCAN+rVV10": 1.13, "optB88-vdW": 1.04, "RPBE": 1.15, "range": "0.11 eV, 10% of their mean size (0.09 eV without RPBE)"}, "reaction_energy_eV": {"rev-vdW-DF2": -0.19, "r²SCAN+rVV10": -0.17, "optB88-vdW": -0.25, "RPBE": -0.07, "range": "0.18 eV, 106% of their mean size (0.08 eV without RPBE)", "signs": "agree"}, "rates": {"about": "By transition-state theory, at kT/h over the highest in free energy of the top and the two sides, with no tunnelling, diffusion or count of equivalent paths. Where two fragments meet, a constant is per site, and is to be multiplied by both coverages. The adsorbate's atoms vibrate harmonically on a rigid slab, with imaginary modes and those under 50 cm⁻¹ raised to that, which understates the entropy of what is loosely bound.", "°C": [200, 300, 400], "forward": {"rev-vdW-DF2_zero_point_change_to_the_top_eV": -0.15, "rev-vdW-DF2_prefactor_over_the_top_at_300_°C_per_s": "5.6e+12", "log10_rate_constant_per_s": {"rev-vdW-DF2": [3.0, 4.8, 6.0], "r²SCAN+rVV10": [2.2, 4.1, 5.4], "optB88-vdW": [3.2, 4.9, 6.2], "RPBE": [2.0, 3.9, 5.3], "range": [1.2, 1.0, 0.9], "range_without_RPBE": [1.0, 0.8, 0.8]}}, "backward": {"rev-vdW-DF2_zero_point_change_to_the_top_eV": 0.0, "rev-vdW-DF2_prefactor_over_the_top_at_300_°C_per_s": "3.3e+13", "log10_rate_constant_per_s": {"rev-vdW-DF2": [0.1, 2.5, 4.2], "r²SCAN+rVV10": [-0.5, 2.0, 3.8], "optB88-vdW": [-0.3, 2.1, 3.9], "RPBE": [0.4, 2.8, 4.4], "range": [0.9, 0.8, 0.6], "range_without_RPBE": [0.6, 0.5, 0.4]}}}, "in_rev-vdW-DF2": {"apart": {"CH3CH2CH2*": "C to 1 Al", "CH3CHCH2*": "C to 1 Al (×2)", "H*": "H to 1 Al"}, "along_the_path": {"before": {"eV_against_the_top_on_the_structures_mesh": -1.01, "parting_C4–H5_Å": 1.12, "bonded": "C to 1 Al"}, "top": {"eV_against_the_top_on_the_structures_mesh": 0.0, "parting_C4–H5_Å": 2.03, "bonded": "C to 1 Al; H to 1 Al"}, "after": {"eV_against_the_top_on_the_structures_mesh": -0.12, "parting_C4–H5_Å": 2.79, "bonded": "H to 1 Al"}}, "at_the_top": {"bonds_to_the_slab_Å": {"C1–Al(s)": [2.29], "H5–Al(s)": [1.63]}, "own_bonds_Å": {"C1–C4": 1.38, "C4–C7": 1.49}, "bader_charge_e": -0.84, "bader_charges_e": {"C1": -0.38, "C4": 0.0, "C7": 0.03}, "work_function_eV": {"clean": 3.87, "with_it": 3.48}, "largest_move_of_a_slab_atom_Å": 0.31, "wavenumbers_cm-1": "226i 53 86 119 128 172 317 329 412 534 672 801 882 929 940 998 1152 1237 1339 1371 1412 1429 1491 1672 2911 2956 2990 3027 3068 3086", "structure_Å": "C1 0.00 0.00 2.46; H2 -0.60 -0.91 2.54; H3 1.08 -0.15 2.45; C4 -0.50 1.15 3.04; H5 -0.94 2.64 1.74; H6 0.19 1.95 3.30; C7 -1.89 1.23 3.58; H8 -2.24 2.27 3.70; H9 -1.93 0.74 4.57; H10 -2.60 0.69 2.93; Al(s) -0.22 0.00 0.18; Al(s) -0.86 2.94 0.14"}}, "run_times": ["a search for a fragment's poses with the learned potential PET-MAD (100 atoms): 697 s on 16 vCPUs (AMD EPYC).", "a search for a step's saddles with the learned potential PET-MAD (100 atoms): 1,188 s on 16 vCPUs (AMD EPYC).", "rev-vdW-DF2 search for a saddle and its ends in our DFT code, with the learned potential PET-MAD choosing the steps (100 atoms): 832 s on 16 vCPUs (Intel Xeon).", "rev-vdW-DF2 relaxation of a slab in our DFT code (90 atoms): 31 s on 16 vCPUs (AMD EPYC).", "rev-vdW-DF2 single point on a slab in our DFT code, with a search for lower electronic states, 3 runs (90 to 100 atoms): 22 to 587 s each on 16 vCPUs (AMD EPYC, Intel Xeon).", "r²SCAN+rVV10 single point on a slab in our DFT code, with a search for lower electronic states, 2 runs (90 to 100 atoms): 209 to 432 s each on 16 vCPUs (Intel Xeon).", "optB88-vdW single point on a slab in our DFT code, with a search for lower electronic states, 2 runs (90 to 100 atoms): 46 to 123 s each on 16 vCPUs (AMD EPYC, Intel Xeon).", "RPBE single point on a slab in our DFT code, with a search for lower electronic states, 2 runs (90 to 100 atoms): 128 to 205 s each on 16 vCPUs (Intel Xeon).", "searches for saddles and their ends with a learned potential, and not DFT (100 atoms): 6 s on one shared H100.", "rev-vdW-DF2 force constants of an adsorbate by finite differences in our DFT code, 2 runs (100 atoms): 397 to 457 s each on 16 vCPUs (AMD EPYC, Intel Xeon)."]}